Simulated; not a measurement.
{"step": "Hf(CH3)(Cp)* → Hf(Cp)* + CH3*", "abbreviations": {"Cp": "cyclopentadienyl, C5H5"}, "face": "HfSi(210)", "about": "Part of a network of reactions for the thermal atomic layer deposition of HfSi on itself. The slab was cut from the crystal at rev-vdW-DF2's lattice (a = 6.878, b = 3.778, c = 5.234 Å), and is 6.0 Å thick, with its lowest 42% of atoms held and Si outermost. In rev-vdW-DF2 it had the lowest surface energy of 39 endings of 9 low-index faces that aren't polar, each in its smallest cell, at chemical potentials midway between those of the film's equilibria with its two neighbouring solids. In rev-vdW-DF2's tests of this slab with Cl, CO and an adatom, a finer k-mesh than the energies' moved an energy of adsorption by up to 0.004 eV (0.2%), a wider cell (where the site was the same) by 0.009 eV (0.5%), and more held layers by 0.07 eV (4.1%), where the percentages are of those energies' mean size.", "method": "Plane-wave PAW DFT in our DFT code. rev-vdW-DF2 made the structures and vibrations, from starts that learned potentials proposed, and r²SCAN+rVV10, optB88-vdW and RPBE are single points on those structures. optB88-vdW is close kin to rev-vdW-DF2, so their agreement shows little, and RPBE has no dispersion, so it binds large fragments too weakly. A star marks what is adsorbed. Each fragment is alone in its cell on a clean face, where a film that grows is crowded and rough. Energies are electronic, with no zero-point energy unless they say so. The slab is Hf24Si24, with its lowest 20 atoms held, in a cell of 1.07 nm² by 25 Å, with a dipole correction. Its k-mesh is 2×2 shifted for structures and 3×3 for energies, which are extrapolated from a Gaussian smearing of 0.2 eV. Each energy had a search for lower electronic states. rev-vdW-DF2's also tested for a magnet, and the other methods have spin only where it found one. Wavenumbers are with the slab held still, so by the reduced mass the stretch of a bond to one of its atoms is too low, by up to about half where that atom is much the lighter. Reactants and products are each at their lowest found, and apart, from runs that aren't among those timed here. Atoms count as bonded within 1.22 times the sum of their covalent radii plus 0.1 Å, and hollows of different stacking aren't told apart.", "search": "The learned potential PET-MAD began 18 scans and 40 guesses with the bonds half made, and refined the lowest, which it also tried at 24 other places. Another learned potential climbed from 32 copies of the lowest tops. DFT tried 3 of the lowest paths, and a lower one may exist. Moves between sites and conformers are taken to be faster than the step. One calculator jumped between all these structures, which is the likely cause of any warning on its trajectory's energy.", "known_errors": ["Against 15 barriers of small molecules on Ru, Rh, Ir and NiAl, derived from measurements (three are those of functionals that match molecular beams, one of them RPBE), the mean absolute error was 0.41 eV (46% of the mean size) in rev-vdW-DF2, 0.50 (55%) in r²SCAN+rVV10, 0.35 (39%) in optB88-vdW and 0.16 (18%) in RPBE. On average rev-vdW-DF2 put the 7 from the gas 0.56 eV (77%) too low, the 5 splittings on the surface 0.29 eV (31%) too low and the 3 recombinations 0.28 eV (22%) too high. In rev-vdW-DF2, 29 differences between them of over 0.2 eV (0.87 on average) were 58% off, and 86% had the right sign. So rev-vdW-DF2 missed our pass mark (0.2 eV and 25%, with differences under 50% off and 85% right in sign). RPBE met it. Trends between faces are barely tested. No measured case had a halogen, a precursor or a large ligand, or was on Mo or a silicide.", "In all 26 whole reactions that were checked against tabulated enthalpies (of metal halides, carbonyls and RuO₄), all four methods put the way from the gaseous precursor to the film too far uphill, by a mean 1.6 to 1.9 eV a molecule (47% to 57% of the mean size). Their spread doesn't show this error, and how it's shared among the steps is unknown.", "A random 162 steps were searched again on PET-MAD alone, about three times as hard and from another seed. In rev-vdW-DF2 its top was over 0.1 eV lower (about 14% of a typical barrier) in 24, and that much higher in 11. Only 10 of the lower ones were converged saddles that lead to the products, and those were at most 0.5 eV lower.", "As a test of the program alone, VASP made r²SCAN+rVV10 single points on the same structures for 1099 steps of smaller fragments without spin. Its barriers differed from our DFT code's by a mean 0.004 eV (0.6% of their mean size), and by at most 0.03."], "outcome": "The top is a saddle that was converged on DFT's forces, with a negative curvature along its mode. DFT relaxations from its two sides gave the structures before and after it. Those could stop at 0.05 eV/Å, so either may be a shelf and no true minimum.", "top_above_the_reactants_eV": {"rev-vdW-DF2": 1.41, "r²SCAN+rVV10": 1.6, "optB88-vdW": 1.39, "RPBE": 1.39, "range": "0.21 eV, 15% of their mean size (0.21 eV without RPBE)"}, "reaction_energy_eV": {"rev-vdW-DF2": 0.99, "r²SCAN+rVV10": 1.12, "optB88-vdW": 1.06, "RPBE": 1.07, "range": "0.13 eV, 12% of their mean size (0.13 eV without RPBE)", "signs": "agree"}, "rates": {"about": "By transition-state theory, at kT/h over the highest in free energy of the top and the two sides, with no tunnelling, diffusion or count of equivalent paths. Where two fragments meet, a constant is per site, and is to be multiplied by both coverages. The adsorbate's atoms vibrate harmonically on a rigid slab, with imaginary modes and those under 50 cm⁻¹ raised to that, which understates the entropy of what is loosely bound.", "°C": [200, 300, 400], "forward": {"rev-vdW-DF2_zero_point_change_to_the_top_eV": -0.03, "rev-vdW-DF2_prefactor_over_the_top_at_300_°C_per_s": "9.0e+12", "log10_rate_constant_per_s": {"rev-vdW-DF2": [-1.8, 0.8, 2.6], "r²SCAN+rVV10": [-3.8, -0.9, 1.2], "optB88-vdW": [-1.6, 1.0, 2.8], "RPBE": [-1.5, 1.0, 2.8], "range": [2.3, 1.9, 1.6], "range_without_RPBE": [2.2, 1.9, 1.6]}}, "backward": {"rev-vdW-DF2_zero_point_change_to_the_top_eV": -0.04, "rev-vdW-DF2_prefactor_over_the_top_at_300_°C_per_s": "1.2e+13", "log10_rate_constant_per_s": {"rev-vdW-DF2": [8.9, 9.7, 10.3], "r²SCAN+rVV10": [8.3, 9.2, 9.8], "optB88-vdW": [9.8, 10.5, 10.9], "RPBE": [10.0, 10.6, 11.0], "range": [1.7, 1.4, 1.2], "range_without_RPBE": [1.5, 1.3, 1.1]}}}, "in_rev-vdW-DF2": {"apart": {"Hf(CH3)(Cp)*": "Hf to 3 Hf and 2 Si; C to 1 Hf (×2); H to 1 Hf", "Hf(Cp)*": "Hf to 4 Hf and 2 Si; C to 1 Hf", "CH3*": "C to 2 Hf and 1 Si; H to 1 Hf (×2)"}, "along_the_path": {"before": {"eV_against_the_top_on_the_structures_mesh": -1.41, "parting_Hf1–C2_Å": 2.32, "bonded": "Hf to 3 Hf and 2 Si; C to 1 Hf (×2); H to 1 Hf"}, "top": {"eV_against_the_top_on_the_structures_mesh": 0.0, "parting_Hf1–C2_Å": 3.91, "bonded": "Hf to 4 Hf and 2 Si; C to 1 Hf (×2)"}, "after": {"eV_against_the_top_on_the_structures_mesh": -0.17, "parting_Hf1–C2_Å": 4.36, "bonded": "Hf to 4 Hf and 2 Si; C to 2 Hf; H to 1 Hf; C to 1 Hf"}}, "at_the_top": {"bonds_to_the_slab_Å": {"Hf1–Si(s)": [2.54, 2.8], "Hf1–Hf(s)": [3.13, 3.17, 3.28, 3.74], "C2–Hf(s)": [2.36], "C12–Hf(s)": [2.85]}, "own_bonds_Å": {"Hf1–C6": 2.49, "Hf1–C8": 2.51, "C6–C8": 1.43, "Hf1–C10": 2.51, "C8–C10": 1.41, "Hf1–C12": 2.46, "C10–C12": 1.43, "Hf1–C14": 2.49, "C6–C14": 1.41, "C12–C14": 1.43}, "bader_charge_e": -0.01, "bader_charges_e": {"Hf1": 1.16, "C2": -0.47, "C6": -0.17, "C8": -0.16, "C10": -0.14, "C12": -0.26, "C14": -0.14}, "work_function_eV": {"clean": 4.4, "with_it": 3.82}, "d_band_centre_of_the_bonded_atoms_when_clean_eV": 1.42, "largest_move_of_a_slab_atom_Å": 0.39, "wavenumbers_cm-1": "126i 52 61 69 91 94 125 150 250 268 269 281 347 482 497 581 592 773 780 810 824 835 870 906 957 993 1037 1050 1102 1124 1225 1330 1350 1359 1367 1401 1413 2835 2897 2903 2946 3122 3131 3140 3145", "structure_Å": "Hf1 0.00 0.00 1.44; C2 2.51 -2.99 1.76; H3 3.48 -3.52 1.79; H4 2.62 -2.17 2.49; H5 1.76 -3.71 2.14; C6 0.27 0.62 3.84; H7 1.06 0.15 4.42; C8 -1.07 0.12 3.70; H9 -1.46 -0.79 4.16; C10 -1.79 1.01 2.88; H11 -2.83 0.93 2.58; C12 -0.89 2.05 2.46; H13 -1.19 3.00 1.99; C14 0.37 1.81 3.10; H15 1.25 2.44 2.98; Si(s) -0.29 -0.11 -1.09; Hf(s) -2.95 -0.05 -0.86; Hf(s) 2.09 1.13 -0.83; Hf(s) -0.83 2.42 -0.37; Hf(s) 1.59 -2.16 -0.26; Si(s) -1.18 -2.17 0.12"}}, "run_times": ["a search for a fragment's poses with the learned potential PET-MAD (63 atoms): 657 s on 16 vCPUs (AMD EPYC).", "a search for a step's saddles with the learned potential PET-MAD (63 atoms): 1,306 s on 16 vCPUs (Intel Xeon).", "rev-vdW-DF2 search for a saddle and its ends in our DFT code, with the learned potential PET-MAD choosing the steps, 2 runs (63 atoms): 486 to 1,311 s each on 16 vCPUs (AMD EPYC, Intel Xeon).", "rev-vdW-DF2 relaxation of a slab in our DFT code (48 atoms): 69 s on 16 vCPUs (Intel Xeon).", "rev-vdW-DF2 single point on a slab in our DFT code, with a search for lower electronic states, 3 runs (48 to 63 atoms): 46 to 590 s each on 16 vCPUs (AMD EPYC, Intel Xeon).", "r²SCAN+rVV10 single point on a slab in our DFT code, with a search for lower electronic states, 2 runs (48 to 63 atoms): 94 to 142 s each on 16 vCPUs (AMD EPYC).", "optB88-vdW single point on a slab in our DFT code, with a search for lower electronic states, 2 runs (48 to 63 atoms): 55 to 105 s each on 16 vCPUs (Intel Xeon).", "RPBE single point on a slab in our DFT code, with a search for lower electronic states, 2 runs (48 to 63 atoms): 33 to 39 s each on 16 vCPUs (AMD EPYC).", "searches for saddles and their ends with a learned potential, and not DFT (63 atoms): 28 s on one shared H100.", "rev-vdW-DF2 force constants of an adsorbate by finite differences in our DFT code, 3 runs (63 atoms): 535 to 805 s each on 16 vCPUs (AMD EPYC)."]}